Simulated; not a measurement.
{"formula": "Fe10O11", "space_group": "P-1", "property": "dielectric response", "method": {"name": "r²SCAN+U (U = 2.5 eV on Fe) finite displacements for the vibrations and the Born charges, by forces and Berry phases, and HSE06 perturbation theory for the electronic permittivity, at 0 K, in its magnetic order", "program": "dft", "known_error": "In our tests of this method on magnetic insulators in which HSE06 gave a value, most of them with a U, the electronic permittivity was typically 5% from the measured one (12 crystals, whose mean errors reached 10%), and the static one typically 7% (15, many measured at room temperature, whose mean errors reached 21%)."}, "notes": ["Perturbation theory here doesn't take r²SCAN with spin, so the electronic permittivity is HSE06's, on the same structure.", "The indices and the reflectance, at normal incidence, hold well below the gap and above the vibrations, and the polarisability is by Clausius and Mossotti's relation. A single permittivity is a mean over directions, and the single index and the reflectance follow from the mean electronic permittivity. The principal indices are listed lowest first, and the birefringence is their spread.", "Tensors have x along a and y in the plane of a and b, and a Born tensor is that of the atom at its site's listed position, with a row for each direction of the field. An element's sites are numbered in the structure's order.", "The listed frequencies are harmonic, at Γ and transverse, with each degenerate set given once. Stability away from Γ wasn't calculated.", "The remaining notes are on the crystal's structure and ground state.", "In our tests on oxides, the gap in r²SCAN with a U missed measured ones by 0.5 eV on average, and was about as often too wide as too narrow.", "r²SCAN+U can choose the wrong magnetic order, or give one to a crystal that really has none."], "caution": "Some of these results are doubtful; see the notes after them.", "structure": {"cell": {"a": 5.339, "b": 6.699, "c": 6.773, "alpha": 107.16, "beta": 99.28, "gamma": 104.33}, "sites": [["Fe", "2i", 0.0603, 0.6857, 0.9179], ["Fe", "2i", 0.1551, 0.0552, 0.7387], ["Fe", "2i", 0.2255, 0.402, 0.5641], ["Fe", "2i", 0.324, 0.7678, 0.3607], ["Fe", "2i", 0.4115, 0.1606, 0.1838], ["O", "1a", 0, 0, 0], ["O", "2i", 0.0809, 0.3748, 0.8282], ["O", "2i", 0.1752, 0.7235, 0.6535], ["O", "2i", 0.2567, 0.072, 0.4485], ["O", "2i", 0.3288, 0.447, 0.2904], ["O", "2i", 0.4409, 0.8397, 0.0965]], "relaxed_in": "r²SCAN+U (U = 2.5 eV on Fe)", "starting_structure": "a calculated one from the Materials Project"}, "values": {"static_permittivity": 19.6, "electronic_permittivity": 6.03, "ionic_permittivity": 13.6, "refractive_index": 2.46, "principal_refractive_indices": [2.271, 2.436, 2.644], "birefringence": 0.373, "reflectance_below_the_gap": 0.177, "electronic_polarisability_Å3_per_formula_unit": 32.4, "static_permittivity_tensor": [[16.4, 1.1, 2.5], [1.1, 21.6, 0.2], [2.5, 0.2, 20.8]], "electronic_permittivity_tensor": [[5.28, 0.04, 0.39], [0.04, 6.04, -0.37], [0.39, -0.37, 6.77]], "born_charges_e": [{"site": "Fe1", "mean": 4.03, "tensor": [[3.34, 0.15, 0.27], [0.09, 4.49, -0.12], [0.21, -0.26, 4.26]]}, {"site": "Fe2", "mean": 2.23, "tensor": [[2.7, 0.06, 0.38], [0.01, 1.62, 0.19], [0.38, 0.33, 2.37]]}, {"site": "Fe3", "mean": 2.4, "tensor": [[2.21, 0.02, -0.21], [-0.02, 2.26, -0.27], [-0.28, -0.33, 2.73]]}, {"site": "Fe4", "mean": 2.13, "tensor": [[2.0, -0.03, -0.16], [-0.08, 2.77, 0.2], [-0.23, 0.44, 1.62]]}, {"site": "Fe5", "mean": 2.18, "tensor": [[2.3, -0.08, -0.25], [-0.1, 2.38, 0.28], [-0.21, 0.24, 1.85]]}, {"site": "O1", "mean": -2.35, "tensor": [[-2.36, 0.28, 0.11], [0.24, -2.69, -0.13], [-0.06, -0.32, -1.99]]}, {"site": "O2", "mean": -2.29, "tensor": [[-1.86, 0.04, 0.58], [0.21, -3.01, 0.05], [0.38, -0.02, -1.99]]}, {"site": "O3", "mean": -2.44, "tensor": [[-2.18, -0.06, 0.13], [0.06, -2.35, 0.1], [0.17, 0.28, -2.78]]}, {"site": "O4", "mean": -2.44, "tensor": [[-2.33, 0.02, -0.12], [0.04, -2.36, 0.02], [-0.08, -0.42, -2.62]]}, {"site": "O5", "mean": -2.44, "tensor": [[-2.5, 0.17, -0.41], [0.06, -2.45, -0.33], [-0.36, -0.08, -2.38]]}, {"site": "O6", "mean": -2.19, "tensor": [[-2.5, -0.45, -0.25], [-0.37, -2.0, -0.06], [0.05, -0.02, -2.08]]}], "infrared_active_frequencies_cm-1": [130, 139, 154, 156, 170, 183, 188, 220, 236, 242, 251, 254, 278, 292, 305, 310, 331, 344, 354, 359, 370, 380, 389, 401, 423, 474, 491, 508, 511, 535], "permittivity_that_each_adds": [0.17, 0.22, 0.5, 0.38, 0.21, 0.01, 0.14, 0.29, 0.95, 0.6, 0.87, 0.21, 0.39, 1.06, 2.24, 1.09, 1.11, 0.5, 0.93, 0.25, 0.12, 0.73, 0.24, 0.27, 0.0, 0.01, 0.01, 0.01, 0.01, 0.06], "other_optical_frequencies_cm-1": [130, 136, 150, 153, 155, 163, 172, 183, 192, 199, 230, 264, 271, 287, 293, 317, 330, 335, 354, 359, 371, 381, 405, 419, 428, 456, 466, 495, 504, 536], "highest_polar_longitudinal_frequency_cm-1": 604}, "ground_state": {"method": "r²SCAN+U", "program": "dft", "energy_above_hull_meV_per_atom": 51, "magnetic_order": "antiferromagnetic"}, "notes_on_the_results": {"notes": ["Of the 13.6 that the ions add to the mean permittivity, 2.24 comes from the vibration at 305 cm⁻¹ (kinetic energy 75% O and 25% Fe), 1.11 from that at 331 cm⁻¹ (80% O and 20% Fe) and 1.09 from that at 310 cm⁻¹ (88% O and 12% Fe). The lowest vibration that adds 0.1 or more is at 130 cm⁻¹ (92% Fe), and adds 0.17. The polar vibrations' mean frequency, weighted by what each adds and taken over inverse squares, is 257 cm⁻¹.", "The lowest optical vibration's kinetic energy is 96% Fe, and the highest one's 97% O.", "Where the gap without exact exchange is narrow or closed, as it is here, HSE06's electronic permittivity can be far off.", "The structure's symmetry forbids piezoelectricity.", "A comparison in PBEsol, with a U of 3.5 eV on Fe, on the crystal relaxed again, gave no result. One of its runs stopped before its end. That relaxation, and any run in PBEsol with phonons or Berry phases, count in this record's times, but not in its values.", "The remaining notes are on the crystal's structure and ground state.", "Another structure of this formula, one from the Materials Project in space group P-1 too but with its atoms arranged differently, lies 9 meV per atom below the crystal.", "The lowest calculated mixture of competing phases rests on the fitted energy of Fe, with which that metal's compounds are usually off by 0.1 eV for each of its atoms, and seldom by over 0.3. Alloys and other metal-rich compounds of Fe are left out in r²SCAN+U, and one of them might lower the mixture."]}, "run_times": {"this_property": ["r²SCAN+U finite-difference Γ-point phonons with their ground state (42 atoms, 64 k-points, spin-polarised): 2.3 h on 16 vCPUs (Intel Xeon).", "r²SCAN+U single point with Berry-phase polarisation, 64 runs (42 atoms, 140 k-points, spin-polarised): 2.5 to 13 min each on 16 vCPUs, summing to 6.5 h.", "HSE06 single point (42 atoms, 24 k-points, spin-polarised): 93 min on 16 vCPUs (Intel Xeon).", "HSE06 DFPT permittivity and Born charges with their ground state (42 atoms, 24 k-points, further k-points of its own for the field's response, spin-polarised): 49 min on 32 vCPUs (Intel Xeon).", "PBEsol+U single point, 3 runs (42 atoms, spin-polarised): from 33 s (24 k-points) to 44 s (96 k-points) on 16 vCPUs (Intel Xeon), summing to 1.9 min.", "PBEsol+U search for the lowest filling of the orbitals (42 atoms, 8 k-points, spin-polarised, light settings): 47 s on 16 vCPUs (AMD EPYC).", "PBEsol+U relaxation (42 atoms, 48 k-points, spin-polarised, 6 steps): 60 s on 16 vCPUs (Intel Xeon).", "PBEsol+U single point with band energies, 2 runs (42 atoms, 96 k-points, spin-polarised): 31 s (bands at 29 k-points) and 2.0 min (bands at 172 k-points) on 16 vCPUs.", "PBEsol+U DFPT Γ-point phonons, permittivity and Born charges with their ground state, unfinished (42 atoms, 64 k-points, spin-polarised): 13 h on 32 vCPUs (Intel Xeon).", "Together these used 593 vCPU-hours."]}}